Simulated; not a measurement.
{"formula": "RbK2Cu2F7", "space_group": "I4/mmm", "property": "magnetic ground state among collinear orders", "method": {"name": "r²SCAN", "program": "dft", "known_error": "On oxides and halides that come out as metals without a U in our tests, it told rightly whether a magnet has a net moment or is an antiferromagnet in 25 of 44, and gave moments to 32 of 38 that have no magnetic order. Its competing phases and elements may have used any of our builds. Put on one zero, their energies agreed within 0.13 meV per atom in nine of ten, but about one magnetic run in fifty ended in another state."}, "notes": ["The moments are spins alone, and a site's is that within a sphere whose radius is about 0.4 of its atom's shortest bond.", "A label such as F2 counts that element's sites, in the structure's order.", "Without a U, r²SCAN can turn an insulating oxide or halide with moments into a metal.", "r²SCAN can give a metal moments that are too large, or that the real one lacks, and can choose the wrong order."], "caution": "Some of these results are doubtful; see the notes after them.", "values": {"magnetic_order": "antiferromagnetic", "kind_of_order_is_decided_in_this_method": true, "net_moment_μB_per_formula_unit": 0.0, "site_moments_μB": {"Cu": [0.74, -0.74], "F2": [0.07, -0.07], "F3": [0.06, -0.06]}, "list_of_orders": [{"order": "spins opposed in all of the Cu–Cu pairs at 4.02 Å, none at 4.09 Å and none at 6.99 Å", "energy_meV_per_magnetic_atom": -12.1}, {"order": "the ground state's order (spins opposed in all of the Cu–Cu pairs at 4.02 Å, none at 4.09 Å and all at 6.99 Å)", "energy_meV_per_magnetic_atom": -12.1}, {"order": "parallel spins", "energy_meV_per_magnetic_atom": 0}, {"order": "spins opposed in none of the Cu–Cu pairs at 4.02 Å, none at 4.09 Å and all at 6.99 Å", "energy_meV_per_magnetic_atom": 0.0}, {"order": "spins opposed in all of the Cu–Cu pairs at 4.02 Å, all at 4.09 Å and half at 6.99 Å", "energy_meV_per_magnetic_atom": 61}]}, "structure": {"cell": {"a": 4.113, "c": 20.608}, "sites": [["Rb", "2a", 0, 0, 0], ["K", "4e", 0, 0, 0.1828], ["Cu", "4e", 0, 0, 0.4034], ["F", "2b", 0, 0, 0.5], ["F", "4e", 0, 0, 0.3099], ["F", "8g", 0, 0.5, 0.097]], "relaxed_in": "r²SCAN", "starting_structure": "a calculated one from the Alexandria database"}, "ground_state": {"method": "r²SCAN", "program": "dft", "energy_above_hull_meV_per_atom": 27}, "notes_on_the_results": {"notes": ["By their coarse meshes of k-points, the list's energies can be several meV off.", "Spins are opposed in all of the Cu–Cu pairs at 3.98 Å and in none at 4.11 Å. The spins form alternating (001) layers, 4.0 to 6.3 Å apart. The pairs that F bridges at over 140° are Cu–F–Cu at 3.98 Å (180°), all opposed; and Cu–F–Cu at 4.11 Å (180°), all parallel.", "This is the lowest state found from nine collinear starts. The list's distances and energies, per Cu, are from rougher runs with fewer k-points, on the structure relaxed from parallel spins. With the two compared states relaxed and with the full k-points, this state lies 11.9 meV per Cu below parallel spins. The list leaves out further states, from +47 up.", "The Cu ions lie on a symmetry axis and, by a rough count from the net moment, may have their d level partly filled, and no run started from a Jahn–Teller distortion that alternates from ion to ion. So r²SCAN could have missed a gap that needs such a distortion, or an order of the orbitals or charges."]}}